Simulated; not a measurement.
{"formula": "K2NaErCl6", "space_group": "P2_1/c", "property": "relaxed structure and formation energy", "method": {"name": "r²SCAN+rVV10", "program": "our DFT code"}, "notes": ["A learned potential took the relaxation's first steps, and DFT finished it. No distortion of lower symmetry was looked for, except any that an order of spins or orbitals brings, so the crystal may be unstable against one.", "The hull is built from a list of measured and predicted phases of these elements, in the same method. Most of those were relaxed by a learned potential and then loosely by DFT, which in a few left the potential's cell as it was.", "A label such as Cl1 counts that element's sites, in the structure's order.", "The formation energy is relative to bcc K, bcc Na, hcp Er (taken without spin, though weak 5d moments would lower that metal by about 20 meV per atom in r²SCAN with 4f frozen) and Cl₂ molecules.", "Er is calculated as trivalent, with its 4f electrons held in the core, so their moment and levels are left out. Its PAW file is pslibrary's, regenerated with an added f projector that was set by agreement with VASP.", "Holding 4f in the core leaves false steps in formation energy from one lanthanide to the next. The energy above the hull mostly cancels these steps. A frozen 4f shell overstates the lanthanides' contraction. In our r²SCAN tests against measured cells, insulators' volumes were typically 2% too large with Pr or Nd and 1 to 2% too small with Dy to Tm, against 0.5% too large with Y, La or Lu.", "The gap in r²SCAN+rVV10 is usually too narrow, but the 4f levels that are left out, above all Pr's and Tb's, can really lie inside a wide gap, and make the real one narrower still."], "caution": "Some of these results are doubtful; see the notes after them.", "values": {"formation_energy_eV_per_atom": -2.479, "energy_above_hull_meV_per_atom": 5, "band_gap_eV": 6.18, "gap_is_direct": true, "least_direct_gap_eV": 6.18, "density_g_per_cm3": 2.95, "volume_Å3_per_atom": 27.09, "magnetic_order_without_4f_moments": "none", "dimensions_of_bonding": 3, "is_polar": false, "nearest_neighbours_Å": {"Er–Cl": 2.6, "Na–Cl": 2.72, "K–Cl": 3.1}, "neighbours": {"K": "8 Cl at 3.10 to 3.57 Å [1 more Cl at 4.13 Å]", "Na": "6 Cl (2 at 2.72, 2 at 2.76 and 2 at 2.77 Å) [NaCl₆ octahedron]", "Er": "6 Cl (2 at 2.60 and 4 at 2.61 Å) [ErCl₆ octahedron]", "Cl1": "1 Er at 2.61 Å, 1 Na at 2.77 Å and 3 K (1 at 3.11, 1 at 3.33 and 1 at 3.53 Å)", "Cl2": "1 Er at 2.61 Å, 1 Na at 2.76 Å and 3 K (1 at 3.14, 1 at 3.34 and 1 at 3.57 Å)", "Cl3": "1 Er at 2.60 Å, 1 Na at 2.72 Å and 2 K at 3.10 and 3.12 Å"}, "lowest_mixture_of_other_formulas": [{"formula": "K2ErCl5", "space_group": "Pnma", "share_of_atoms": 0.8, "formation_energy_eV_per_atom": -2.569, "structure_is_by_analogy": true}, {"formula": "NaCl", "space_group": "Fm-3m", "share_of_atoms": 0.2, "formation_energy_eV_per_atom": -2.147, "structure_is_from": "the Materials Project"}], "energy_above_that_mixture_meV_per_atom": 5}, "structure": {"cell": {"a": 7.07, "b": 7.492, "c": 12.366, "beta": 124.21}, "sites": [["K", "4e", 0.2237, 0.0753, 0.7492], ["Na", "2a", 0, 0, 0], ["Er", "2d", 0.5, 0, 0.5], ["Cl", "4e", 0.1507, 0.1889, 0.4511], ["Cl", "4e", 0.2659, 0.7066, 0.4497], ["Cl", "4e", 0.3552, 0.0249, 0.2556]], "relaxed_in": "r²SCAN+rVV10", "before_relaxation": {"source": "a calculated one from the Alexandria database", "space_group": "P2_1/c", "cell": {"a": 7.315, "b": 7.638, "c": 12.696, "beta": 124.58}, "sites": [["K", "4e", 0.2263, 0.0669, 0.7475], ["Na", "2a", 0, 0, 0], ["Er", "2d", 0.5, 0, 0.5], ["Cl", "4e", 0.163, 0.1929, 0.4518], ["Cl", "4e", 0.2596, 0.7155, 0.4476], ["Cl", "4e", 0.3574, 0.0286, 0.2589]]}}, "notes_on_the_results": {"notes": ["Through its 6 Cl, Na shares corners with 6 Er. Through its 6 Cl, Er shares corners with 6 Na. That count leaves out K.", "Learned potentials relaxed some other structures of this formula and put them higher, and DFT didn't calculate them, so one may still be lower. The nearest is in space group Fm-3m, and is estimated to lie about 50 meV per atom higher.", "The relaxed crystal is itself among the listed phases, one from Alexandria.", "No moments survive from a start with parallel spins.", "The band gap is direct, at the zone-boundary point k = (0.5, 0, 0). Here k is in the reciprocal axes of the conventional cell."], "on_the_method": {"known_error": "On compounds with a large volume per atom in our tests, it missed measured formation enthalpies by 0.06 eV per atom and volumes by 1.7% on average. Its competing phases and elements may have used any of our builds. Put on one zero, their energies agreed within 0.13 meV per atom in nine of ten, but about one magnetic run in fifty ended in another state."}}, "run_times": {"relaxation_and_ground_state": ["The learned potential PET-OMat, first guess at the structure, which DFT may not use (20 atoms): 8 s on 4 vCPUs (Intel Xeon).", "Our DFT code, r²SCAN+rVV10 single point, 2 runs (20 atoms): 10 s (24 k-points, spin-polarised) and 12 s (72 k-points) on 16 vCPUs (Intel Xeon).", "Our DFT code, r²SCAN+rVV10 relaxation (20 atoms, 24 k-points, 5 steps): 11 s on 16 vCPUs (Intel Xeon).", "Our DFT code, r²SCAN+rVV10 single point with band energies, 2 runs (20 atoms, 24 k-points): 11 s (bands at 46 k-points) and 26 s (bands at 54 k-points) on 16 vCPUs (Intel Xeon).", "Together these used 19 vCPU-minutes."]}}